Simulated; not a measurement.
{"formula": "Ba2Au6ZnSi", "space_group": "Fm-3m", "property": "relaxed structure and formation energy", "method": {"name": "r²SCAN", "program": "our DFT code", "known_error": "On alloys and other crystals with few anions or none in our tests, it missed measured formation enthalpies by 0.05 eV per atom and volumes by 1.5% on average. Its competing phases and elements may have used any of our builds. Put on one zero, their energies agreed within 0.13 meV per atom in nine of ten, but about one magnetic run in fifty ended in another state."}, "notes": ["A learned potential took the relaxation's first steps, and DFT finished it. No distortion of lower symmetry was looked for, except any that an order of spins or orbitals brings, so the crystal may be unstable against one.", "The values with spin–orbit coupling rest on a further run, with no atom moved. All the others leave it out. In our tests on six compounds, our DFT code and VASP differed by 0.01 eV per atom on average in the coupling's effect on the formation energy.", "The hull is built from a list of measured and predicted phases of these elements, in the same method. Most of those were relaxed by a learned potential and then loosely by DFT, which in a few left the potential's cell as it was.", "In our tests the cohesive energies of 22 transition metals missed by 0.4 eV per atom on average, and a compound carries its elements' errors in proportion.", "The states at the Fermi level are averaged over about 0.1 eV.", "The formation energy is relative to bcc Ba, fcc Au, hcp Zn and diamond Si.", "Our list of phases has no other structure of this formula, so none was compared."], "structure": {"cell": {"a": 9.924}, "sites": [["Ba", "8c", 0.25, 0.25, 0.25], ["Au", "24e", 0.2537, 0, 0], ["Zn", "4a", 0, 0, 0], ["Si", "4b", 0.5, 0.5, 0.5]], "relaxed_in": "r²SCAN", "before_relaxation": {"source": "a calculated one from the Alexandria database", "space_group": "Fm-3m", "cell": {"a": 10.037}, "sites": [["Ba", "8c", 0.25, 0.25, 0.25], ["Au", "24e", 0.2544, 0, 0], ["Zn", "4a", 0, 0, 0], ["Si", "4b", 0.5, 0.5, 0.5]]}}, "values": {"formation_energy_eV_per_atom": -0.506, "energy_above_hull_meV_per_atom": 106, "cohesive_energy_eV_per_atom": 3.58, "band_gap_eV": 0.0, "states_at_fermi_level_per_eV_per_atom": 0.26, "unenhanced_sommerfeld_coefficient_mJ_per_K2_per_mol_of_atoms": 0.62, "density_g_per_cm3": 10.53, "volume_Å3_per_atom": 24.43, "magnetic_order": "none", "formation_energy_with_spin_orbit_eV_per_atom": -0.486, "band_gap_with_spin_orbit_eV": 0.0, "states_at_fermi_level_with_spin_orbit_per_eV_per_atom": 0.25, "dimensions_of_bonding": 3, "is_polar": false, "nearest_neighbours_Å": {"Au–Si": 2.44, "Au–Zn": 2.52, "Ba–Au": 3.51}, "neighbours": {"Ba": "12 Au at 3.51 Å [cuboctahedron]", "Au": "1 Si at 2.44 Å, 1 Zn at 2.52 Å (Si–Au–Zn 180°), 8 Au (4 at 3.46 and 4 at 3.56 Å) and 4 Ba at 3.51 Å", "Zn": "6 Au at 2.52 Å [octahedron]", "Si": "6 Au at 2.44 Å [octahedron]"}, "lowest_mixture_of_other_formulas": [{"formula": "BaAu3Si", "space_group": "P4/nmm", "share_of_atoms": 0.5, "formation_energy_eV_per_atom": -0.612, "structure_is_from": "OQMD"}, {"formula": "BaAu5Zn2", "space_group": "Pnma", "share_of_atoms": 0.2, "formation_energy_eV_per_atom": -0.489, "structure_is_by_analogy": true}, {"formula": "BaAu2", "space_group": "P6/mmm", "share_of_atoms": 0.15, "formation_energy_eV_per_atom": -0.816, "structure_is_from": "the Materials Project"}, {"formula": "BaAu3Zn2", "space_group": "Cmcm", "share_of_atoms": 0.15, "formation_energy_eV_per_atom": -0.575, "structure_is_from": "OQMD"}], "energy_above_that_mixture_meV_per_atom": 106}, "notes_on_the_results": {"notes": ["No lower state came from starting with parallel spins.", "Its electrons could fill whole bands, but these overlap the next by at least 1.03 eV."]}, "run_times": {"relaxation_and_ground_state": ["The learned potential PET-MAD, first guess at the structure, which DFT may not use (10 atoms): 11 s on 4 vCPUs (AMD EPYC).", "Our DFT code, r²SCAN single point, 5 runs (10 atoms): from 9 s (4×4×4 k-mesh, spin-polarised) to 16 s (5×5×5 k-mesh, spin-polarised, light settings) on 4 vCPUs (Intel Xeon), summing to 61 s.", "Our DFT code, r²SCAN relaxation (10 atoms, 6×6×6 k-mesh, 4 steps): 29 s on 4 vCPUs (Intel Xeon).", "Our DFT code, r²SCAN single point with band energies (10 atoms, 6×6×6 k-mesh, bands at 45 k-points): 23 s on 4 vCPUs (Intel Xeon).", "Our DFT code, r²SCAN single point with density of states (10 atoms, 4×4×4 k-mesh, 8×8×8 k-mesh for the density of states): 16 s on 4 vCPUs (Intel Xeon).", "Our DFT code, r²SCAN+SOC single point with density of states (10 atoms, 4×4×4 k-mesh, 8×8×8 k-mesh for the density of states): 18 s on 16 vCPUs (Intel Xeon).", "Together these used 14 vCPU-minutes."]}}